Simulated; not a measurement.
{"reaction": "TaCl2(NH2)3 → TaCl2(NH2)2 + NH2", "what": "Loss of NH2 from triamidodichlorotantalum as a radical, in the gas", "ligands": {"NH2": "amido"}, "about": "Each species is calculated as one uncharged molecule in vacuum, in its lowest form found, whatever its form in a real solid, liquid or vapour. Molecules are chosen to fill series, and some have never been made.", "series": ["Loss of X from TaCl2X3 as a radical, in the gas", "Loss of NH2 from Ta(NH2)ₙCl₅₋ₙ as a radical, in the gas"], "method": {"program": "The DFT code, in Gaussian basis sets, with all electrons and scalar relativity (X2C).", "structures": "Shapes, conformers and spins were searched with the learned potential OrbMol-v2. The lowest few of each spin were then relaxed in PBE0-D3(BJ), which also gave the harmonic vibrations. That used x2c-TZVPPall on C and H, and the energies' basis on other atoms.", "energies": "Single points on those structures, each with a search for lower electronic states, in x2c-TZVPPall (quadruple zeta from K on) with added diffuse functions, and with no counterpoise correction. Open shells are unrestricted, and so is a singlet where that lowers it. Each species has the spin that is lowest in ωB97M-V, which is the main method. ωB97M(2) is a double hybrid. Its second-order term can fail badly for a partly filled d shell, above all in the first row.", "CCSD(T)": "On restricted Hartree–Fock orbitals, in x2c-TZVPPall, plus MP2's change on going to x2c-QZVPPall with added diffuse functions. Hf to Hg instead have cc-pwCVTZ-PP and cc-pwCVQZ-PP, with core potentials. The valence is correlated, with any shells just under it, and the rest is frozen. It isn't extrapolated to a complete basis.", "thermal_terms": "An ideal gas at 1 bar, of rigid rotors with PBE0-D3(BJ)'s unscaled harmonic vibrations. The entropy of modes under about 100 cm⁻¹ is damped by Grimme's formula. Only one conformer counts, so entropies and free energies of floppy molecules are rough. All the methods share these terms, and the spin–orbit shift.", "charges_and_bond_orders": "Intrinsic charges and spin populations come from the DFT code's own form of intrinsic atomic orbitals, and bond orders are Wiberg–Mayer indices in similar orbitals.", "spin_orbit_coupling": "Its shift is that of self-consistent two-component PBE0, in a triple-zeta basis with spin–orbit core potentials on heavy atoms. A light degenerate radical has its first-order lowering instead, and a free F, Cl or Br atom has its hydride's shift plus that lowering (an atom's from the DFT code's built-in PBE atom)."}, "check_against_measurements": "This reaction counts as unchecked, as the check had too few cases like it. On 30 measured transition metals' bond enthalpies (nearly all to F, Cl or methyl, and none of them to Zr or Hf), ωB97M-V is off by a mean of 18 kJ/mol (4.8%), and passes the marks that were set beforehand.", "check_of_the_search": "Of 139 random reactions that were searched again, with 2.5 times the effort and other random starts, 0 of 263 species and 2 of 32 saddles came out over 4 kJ/mol lower. The largest fall in a barrier was 41 kJ/mol (13%). The reaction enthalpies moved by a mean of 0.1 kJ/mol (0.04%). That leaves out 1 whose repeat hadn't ended.", "products_less_reactants": {"enthalpy_at_298_K_kJ_per_mol": {"ωB97M-V": 349.7, "PBE0-D3(BJ)": 343.3, "r²SCAN-D4": 346.2, "ωB97M(2)": 360.1, "CCSD(T)": 354.7}, "agreement": "The 5 values agree on its sign. They span 17 kJ/mol, or 5% of ωB97M-V's.", "its_parts_kJ_per_mol": {"ωB97M-V electronic energy": 364.0, "spin–orbit shift": -0.8, "PBE0-D3(BJ) zero-point energy": -18.5, "heating to 298 K": 5.0}, "PBE0-D3(BJ)_entropy_at_298_K_J_per_mol_K": 179, "ωB97M-V_Gibbs_energy_at_1_bar_kJ_per_mol": {"298 K": 296, "500 K": 261, "700 K": 227}, "D3(BJ)_dispersion's_part_of_PBE0's_value_kJ_per_mol": 9.3}, "the_broken_bond_in_PBE0-D3(BJ)": {"ligand": "NH2", "distances_Å": {"Ta–N": 1.98}, "bond_order": 1.03, "relaxed_force_constant_N_per_m": 350, "ligand's_intrinsic_charge_e": -0.29, "ligand's_Bader_charge_e": -0.52, "electronic_energy_to_part_the_unrelaxed_fragments_kJ_per_mol": 444, "their_relaxation_afterwards_kJ_per_mol": {"the rest": -83, "the ligand": -4}}, "ceilings_on_the_rate": {"method": "A rough ceiling, as no path was searched: the equilibrium constant, times the rate at which the two products would rejoin if every collision of hard spheres 5 Å across did so, and at most kT/h. A barrier to rejoining, a change of spin or the need to line up makes the real rate lower, perhaps by powers of ten. It's the forward rate alone, in the high-pressure limit, so a small molecule at a reactor's pressure can be far slower, and a surface far faster. The rates aren't checked against measurements, and an error of 10 kJ/mol changes one 8-fold at 300 °C. The methods share their entropies, whose error can be tenfold too, and isn't in the spread.", "200 °C": {"log10_of_the_rate_per_s": {"ωB97M-V": -19.3, "PBE0-D3(BJ)": -18.6, "r²SCAN-D4": -19.0, "ωB97M(2)": -20.5, "CCSD(T)": -19.9}, "spread_across_methods_in_powers_of_ten": 1.9, "in_ωB97M-V": {"set_by": "the products' parting", "ΔH_kJ_per_mol": 348, "log10_of_the_prefactor_of_exp(−ΔH/RT)_per_s": 19.1}}, "300 °C": {"log10_of_the_rate_per_s": {"ωB97M-V": -12.7, "PBE0-D3(BJ)": -12.1, "r²SCAN-D4": -12.4, "ωB97M(2)": -13.6, "CCSD(T)": -13.1}, "spread_across_methods_in_powers_of_ten": 1.5, "in_ωB97M-V": {"set_by": "the products' parting", "ΔH_kJ_per_mol": 347, "log10_of_the_prefactor_of_exp(−ΔH/RT)_per_s": 19.0}}, "400 °C": {"log10_of_the_rate_per_s": {"ωB97M-V": -8.0, "PBE0-D3(BJ)": -7.5, "r²SCAN-D4": -7.8, "ωB97M(2)": -8.8, "CCSD(T)": -8.4}, "spread_across_methods_in_powers_of_ten": 1.3, "in_ωB97M-V": {"set_by": "the products' parting", "ΔH_kJ_per_mol": 346, "log10_of_the_prefactor_of_exp(−ΔH/RT)_per_s": 18.8}}}, "species": [{"species": "TaCl2(NH2)3", "name": "triamidodichlorotantalum", "formula": "H6Cl2N3Ta", "spin": "singlet", "starts_relaxed": {"by the learned potential": 32, "by DFT, until clearly higher": 2}, "in_PBE0-D3(BJ)": {"bonds_to_the_centre": [{"ligand": "Cl", "count": 2, "distances_Å": {"Ta–Cl": 2.35}, "bond_order": 0.84, "relaxed_force_constant_N_per_m": 185, "ligand's_intrinsic_charge_e": -0.4}, {"ligand": "NH2", "count": 2, "distances_Å": {"Ta–N": 1.98}, "bond_order": 1.03, "relaxed_force_constant_N_per_m": 350, "ligand's_intrinsic_charge_e": -0.29}, {"ligand": "NH2", "count": 1, "distances_Å": {"Ta–N": 1.942}, "bond_order": 1.17, "relaxed_force_constant_N_per_m": 400, "ligand's_intrinsic_charge_e": -0.21}], "angles_degrees": {"Cl–Ta–Cl": [162], "Cl–Ta–N": [87, 99], "N–Ta–N": [113, 134]}, "centre's_charge_e": {"intrinsic": 1.58, "Bader": 2.75}, "dipole_moment_D": 1.15, "highest_filled_level_eV": -7.65, "orbital_gap_eV": 5.24, "zero_point_energy_kJ_per_mol": 208.3, "entropy_at_298_K_J_per_mol_K": 411, "strongest_harmonic_infrared_bands_[cm⁻¹,km/mol]": [[513, 286], [546, 148], [668, 181], [1533, 181], [3580, 201]], "atoms_Å": "Ta 0.000 0.000 0.000; Cl -1.087 1.102 -1.767; Cl 0.950 -0.473 2.096; N 1.452 1.327 -0.225; H 1.424 2.070 -0.906; H 2.154 1.506 0.477; N -1.746 0.028 0.932; H -1.847 -0.118 1.925; H -2.577 0.447 0.542; N 0.368 -1.690 -0.883; H -0.254 -2.485 -0.880; H 1.204 -1.895 -1.409"}}, {"species": "TaCl2(NH2)2", "name": "diamidodichlorotantalum", "formula": "H4Cl2N2Ta", "spin": "doublet", "⟨S²⟩_in_ωB97M-V": 0.753, "starts_relaxed": {"by the learned potential": 32, "by DFT, until clearly higher": 2}, "in_PBE0-D3(BJ)": {"bonds_to_the_centre": [{"ligand": "Cl", "count": 2, "distances_Å": {"Ta–Cl": 2.304}, "bond_order": 0.92, "relaxed_force_constant_N_per_m": 246, "ligand's_intrinsic_charge_e": -0.39}, {"ligand": "NH2", "count": 2, "distances_Å": {"Ta–N": 1.946}, "bond_order": 1.18, "relaxed_force_constant_N_per_m": 394, "ligand's_intrinsic_charge_e": -0.25}], "angles_degrees": {"Cl–Ta–Cl": [112], "Cl–Ta–N": [108, 116, 117], "N–Ta–N": [95]}, "centre's_charge_e": {"intrinsic": 1.27, "Bader": 2.29}, "centre's_intrinsic_spin_population": 0.96, "dipole_moment_D": 3.29, "highest_filled_level_eV": -4.85, "orbital_gap_eV": 3.59, "zero_point_energy_kJ_per_mol": 139.3, "entropy_at_298_K_J_per_mol_K": 395, "strongest_harmonic_infrared_bands_[cm⁻¹,km/mol]": [[387, 58], [559, 276], [697, 165], [1563, 58], [3617, 57]], "atoms_Å": "Ta 0.000 0.000 0.000; Cl 0.525 -1.273 1.847; Cl -2.088 0.957 0.193; N 1.267 1.396 -0.479; H 1.457 1.702 -1.427; H 1.764 1.986 0.174; N 0.322 -1.072 -1.592; H 1.217 -1.153 -2.060; H -0.346 -1.696 -2.023"}}, {"species": "NH2", "name": "aminyl radical", "formula": "H2N", "smiles": "[NH2]", "spin": "doublet", "⟨S²⟩_in_ωB97M-V": 0.753}], "run_times": ["search over shapes, conformers and spins, with the learned potential OrbMol-v2, 3 runs (3 to 12 atoms): 13 to 64 s each on 4 vCPUs (AMD EPYC, Intel Xeon).", "PBE0-D3(BJ) relaxations and vibrations, in the DFT code (12 atoms): 368 s on 8 vCPUs (AMD EPYC).", "single points in four functionals, with PBE0's charges and bond orders, in the DFT code (12 atoms): 104 s on 8 vCPUs (AMD EPYC).", "PBE0-D3(BJ) relaxations and vibrations, in the DFT code, 2 runs (3 to 9 atoms): 11 to 1,488 s each on 4 vCPUs (AMD EPYC).", "single points in four functionals, with PBE0's charges and bond orders, in the DFT code, 2 runs (3 to 9 atoms): 13 to 295 s each on 4 vCPUs (AMD EPYC).", "PBE0 single points without and with spin–orbit coupling, in the DFT code, 3 runs (3 to 12 atoms): 6 to 70 s each on 4 vCPUs (AMD EPYC).", "CCSD(T) in a triple-zeta basis, and MP2 in a quadruple-zeta one, in the DFT code, 2 runs (9 to 12 atoms): 232 to 425 s each on 16 vCPUs (AMD EPYC).", "CCSD(T) in a triple-zeta basis, and MP2 in a quadruple-zeta one, in the DFT code (3 atoms): 6 s on 4 vCPUs (AMD EPYC).", "PBE0-D3(BJ) single points of the two unrelaxed fragments, in the DFT code (9 atoms): 28 s on 4 vCPUs (AMD EPYC)."]}